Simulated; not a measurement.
{"formula": "ZrRuTe", "space_group": "F-43m", "property": "Bader charges", "method": {"name": "r²SCAN, with Bader's analysis of the density", "program": "our DFT code", "known_error": "In our tests on over 100 crystals, our DFT code's and VASP's mean charges of an element differed by 0.01 e in the median, and by about 0.3 e at most, in perchlorates, where our DFT code's match a calculation with all the electrons."}, "notes": ["A Bader charge is not an oxidation state: in a salt it's usually smaller, and in an alloy it also counts how the atoms share the space.", "Our own script averages the atoms' charges, and gives any maximum of the density on a bond between two like atoms of a non-metal or metalloid to those atoms.", "The values leave out spin–orbit coupling.", "The remaining notes are on the crystal's structure and ground state.", "The gap in r²SCAN is typically 20 to 30% too narrow, by our tests."], "structure": {"cell": {"a": 6.292}, "sites": [["Zr", "4a", 0, 0, 0], ["Ru", "4c", 0.25, 0.25, 0.25], ["Te", "4b", 0.5, 0.5, 0.5]], "relaxed_in": "r²SCAN", "starting_structure": "a calculated one from the Open Quantum Materials Database"}, "values": {"mean_charges_e": {"Zr": 1.55, "Ru": -1.05, "Te": -0.5}, "mean_basin_volumes_Å3": {"Zr": 15.0, "Ru": 20.8, "Te": 26.5}}, "ground_state": {"method": "r²SCAN", "program": "our DFT code", "energy_above_hull_meV_per_atom": 0, "magnetic_order": "none"}, "run_times": {"this_property": ["Our DFT code, r²SCAN single point with Bader charges (3 atoms, 9×9×9 k-mesh): 5 s on 4 vCPUs (AMD EPYC)."]}}